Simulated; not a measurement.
{"material": "amorphous SiO₂/largely crystalline HfO₂ with an oxide layer of Yb", "family": "dipole layers between amorphous silica and largely crystalline hafnia", "design": {"dopant": "Yb", "codopant": null, "share": 50}, "added_cations_1e14_per_cm2": {"Yb": 7.26}, "method": "Learned potentials made this structure. NEP89 quenched the two films, and PET-MAD relaxed them, and then, with every mass set to 25 u, melted the middle of the stack at 5000 K, held it at 3200 K for 4.5 ps, cooled it to 1400 K in 9 ps and then to 100 K, and relaxed it. r²SCAN in VASP at 420 eV (PAW, Γ point, dipole correction) then relaxed it for up to 12 steps, towards 0.12 eV/Å. Atoms tagged 0 stayed where the potentials put them, and those tagged 2 moved as one body. A threshold shift is the vacuum step of a blank, which is the same stack with a layer of HfO₂, less this stack's. The learned potential is poor for open 4f shells, so it melted Lu in place of Yb, and only the DFT relaxation tells the two apart. There Yb is trivalent, with its 4f electrons held in the core, so their levels are left out of the gap. Our DFT code has no PAW file of Eu, Gd or Yb with 4f in the core, so VASP calculated these cells. The undoped ones are our DFT code's.", "check_against_measurements": "This method missed its check: for six elements, differences between mean shifts were 0.32 V off, where 0.25 was allowed and predicting no change gives 0.44. That supports a large change's direction, and not its size. The other quantities are unchecked. No measured shift was compared for Yb.", "limits": "There is no silicon channel, gate metal or fixed charge, and the layer was put at the interface by hand. The potentials have no explicit long-range electrostatics. PET-MAD's energies favour large dipoles more than r²SCAN's do, so it probably exaggerates differences between layers. The slab's free faces can set its gap. The melt's height is fixed by an assumed volume for each oxide, which the added thickness mostly repeats.", "note": "This is one small glass. Its step scatters from glass to glass by 0.6 to 1.2 V, depending on the layer, so only the mean of many is a prediction. A state's shares are of its weight inside VASP's PAW spheres, and another division would give other shares.", "zero_of_the_shifts": "The blank only adds HfO₂ to HfO₂, which should shift nothing, yet its vacuum step lies 0.26 ± 0.05 V from that of the stack with no layer, for an unknown cause. So the zero of these shifts is unsure by about that much, and those from the blank were mostly more negative than the measured ones.", "threshold_shift_of_all_cells_V": {"mean": -0.272, "standard_error": 0.088, "cells": 127, "mean_from_the_stack_with_no_layer": -0.004}, "r2SCAN": {"vacuum_step_hafnia_less_silica_eV": 0.887, "slab_gap_eV": 3.26, "highest_filled_state_shares": {"Si": 0.0, "O": 0.94, "Hf": 0.05, "Yb": 0.0}, "lowest_empty_state_shares": {"Si": 0.23, "O": 0.47, "Hf": 0.01, "Yb": 0.29}, "threshold_shift_V": -2.305, "largest_force_left_eV_per_angstrom": 0.531, "dopants": {"Yb": {"effective_coordination_number": 5.17, "oxygen_bond_angstrom": 2.21, "share_of_its_oxygens_on_Si": 0.67, "share_of_its_oxygens_on_Hf": 0.33}}, "Si_O_Si_bridges": 39, "oxygens_on_one_Si": 18, "O_O_bonds": 0}, "structure_from_the_learned_potentials": {"cell_angstrom": [10.5, 10.5, 29.0], "elements": "Si O O Si Si Si Si O O Si Si O Si O O O O O O Si O O Si O O O O Si O Si O Si O O O O O O Si O O O Si O Si O Si Si O Si O Si Si O O Si O O O O O O O Si O Si O O O O O O O O O Hf Hf Hf O O O Hf O Hf O Hf O Hf Hf Hf O O O Hf O O Hf Hf O O Hf Hf O O O Hf O O Hf O O Hf O O O O O Hf Hf O O Hf O O Hf O O Hf Hf O O O O O O O O O O O Hf O O O O O O O O O O O O Yb Yb Yb O Yb Yb O Yb Yb O Yb", "tags": "00011000001101010111011001100101111101110100111110001101111001001010101012121222221222212211211211212121112211121121212211221222211121121121112211111111111111111111", "positions_angstrom": [[0.76, 0.581, 5.829], [4.452, 4.374, 7.995], [8.65, 3.185, 6.718], [0.875, 9.927, 15.268], [9.521, 4.423, 10.513], [4.683, 7.5, 6.529], [5.706, 1.906, 5.922], [0.191, 9.733, 6.536], [2.17, 0.05, 5.177], [8.631, 1.666, 6.129], [6.226, 6.878, 10.433], [4.79, 6.473, 9.89], [9.533, 9.768, 7.679], [5.757, 3.356, 11.994], [4.379, 6.017, 5.916], [0.255, 3.474, 11.097], [1.183, 1.844, 6.755], [10.092, 0.854, 11.478], [8.096, 3.91, 10.973], [10.329, 4.412, 15.396], [5.341, 3.475, 5.657], [5.516, 10.209, 9.466], [7.611, 3.357, 14.711], [3.704, 10.429, 7.432], [3.813, 7.754, 7.885], [2.124, 1.499, 11.275], [9.96, 5.9, 11.116], [9.352, 4.511, 7.322], [2.787, 3.875, 6.018], [1.979, 2.903, 14.089], [4.206, 8.718, 5.538], [6.968, 4.331, 12.068], [10.008, 9.925, 9.228], [6.124, 8.352, 11.132], [10.104, 5.498, 14.266], [4.652, 0.099, 12.033], [7.197, 1.58, 5.379], [4.345, 8.04, 13.162], [3.583, 3.445, 9.072], [6.646, 5.952, 11.701], [8.646, 0.603, 7.372], [3.496, 4.051, 10.539], [1.56, 3.396, 6.966], [2.054, 3.38, 8.511], [3.517, 7.374, 9.434], [1.273, 3.583, 15.392], [10.176, 7.179, 12.214], [0.717, 1.969, 11.772], [3.606, 8.764, 10.406], [7.62, 7.162, 7.677], [9.89, 1.242, 5.136], [4.726, 0.668, 8.462], [5.019, 9.544, 10.878], [0.677, 2.183, 13.383], [8.622, 8.436, 7.674], [9.694, 9.898, 10.816], [7.291, 6.822, 9.233], [4.062, 1.881, 9.382], [6.29, 3.673, 15.557], [9.582, 4.357, 8.918], [0.354, 4.46, 6.687], [0.094, 8.631, 11.409], [4.675, 0.869, 5.202], [4.265, 4.461, 6.371], [8.248, 9.844, 11.497], [3.661, 10.243, 5.807], [2.191, 6.675, 9.916], [8.454, 5.859, 7.093], [1.22, 6.833, 12.675], [5.608, 1.663, 7.539], [10.305, 1.48, 20.16], [6.298, 7.531, 6.79], [10.27, 5.141, 20.248], [6.625, 1.514, 23.862], [7.632, 4.5, 13.512], [5.187, 1.513, 22.336], [3.709, 10.305, 19.767], [10.443, 5.008, 22.332], [6.3, 10.262, 22.049], [9.07, 5.007, 23.8], [3.774, 6.768, 21.856], [10.437, 1.512, 22.333], [0.299, 3.111, 18.127], [5.185, 8.514, 22.342], [3.772, 10.266, 21.853], [7.773, 10.261, 23.434], [9.032, 3.252, 21.848], [0.738, 8.323, 18.251], [7.775, 6.76, 23.434], [7.776, 3.257, 23.432], [7.226, 6.834, 15.379], [9.436, 7.297, 17.866], [3.814, 8.518, 23.814], [1.955, 4.698, 17.471], [5.289, 6.65, 18.266], [9.026, 6.762, 21.849], [3.617, 3.056, 19.608], [8.354, 0.138, 13.416], [1.373, 8.513, 23.861], [2.749, 2.726, 17.685], [2.523, 6.762, 23.438], [9.562, 3.371, 19.655], [6.308, 3.261, 22.041], [7.913, 4.754, 19.36], [4.496, 8.48, 20.165], [6.514, 3.37, 19.704], [1.059, 3.26, 22.041], [6.631, 5.009, 23.862], [1.117, 1.198, 18.298], [7.547, 10.267, 17.864], [2.24, 6.906, 18.252], [2.524, 3.26, 23.435], [2.648, 4.784, 19.391], [2.441, 1.474, 19.9], [1.052, 6.762, 22.048], [10.448, 8.17, 20.129], [1.05, 10.263, 22.047], [8.623, 10.382, 19.523], [2.52, 10.264, 23.438], [9.066, 8.512, 23.804], [4.947, 8.499, 15.91], [3.886, 6.58, 19.571], [3.816, 1.513, 23.81], [3.781, 3.259, 21.852], [5.866, 9.951, 17.007], [6.3, 6.763, 22.05], [1.379, 5.01, 23.861], [10.437, 8.513, 22.334], [5.192, 5.01, 22.337], [7.834, 8.538, 19.931], [4.58, 0.306, 18.114], [7.911, 1.977, 19.502], [9.022, 10.263, 21.847], [5.408, 0.791, 15.651], [5.107, 1.676, 20.301], [6.626, 8.512, 23.864], [10.168, 10.206, 18.283], [5.064, 4.842, 20.289], [1.373, 1.516, 23.862], [2.124, 9.737, 18.734], [8.822, 6.856, 19.723], [3.587, 4.928, 16.34], [3.819, 5.011, 23.806], [9.066, 1.507, 23.807], [3.315, 2.003, 14.306], [8.946, 7.554, 13.16], [6.82, 9.594, 13.98], [2.126, 9.674, 14.164], [9.973, 10.155, 14.412], [0.144, 5.376, 16.683], [9.001, 3.498, 15.574], [7.745, 1.921, 13.928], [5.246, 3.233, 18.24], [3.956, 2.349, 11.991], [5.269, 6.356, 16.3], [1.834, 5.134, 11.374], [2.541, 3.954, 12.979], [9.402, 7.054, 15.656], [6.727, 7.564, 13.485], [0.576, 8.508, 16.074], [4.43, 9.934, 14.31], [4.522, 2.7, 16.279], [1.277, 0.606, 16.291], [2.452, 8.515, 12.416]]}, "structure_after_r2SCAN": {"cell_angstrom": [10.5, 10.5, 29.0], "elements": "Si O O Si Si Si Si O O Si Si O Si O O O O O O Si O O Si O O O O Si O Si O Si O O O O O O Si O O O Si O Si O Si Si O Si O Si Si O O Si O O O O O O O Si O Si O O O O O O O O O Hf Hf Hf O O O Hf O Hf O Hf O Hf Hf Hf O O O Hf O O Hf Hf O O Hf Hf O O O Hf O O Hf O O Hf O O O O O Hf Hf O O Hf O O Hf O O Hf Hf O O O O O O O O O O O Hf O O O O O O O O O O O O Yb Yb Yb O Yb Yb O Yb Yb O Yb", "tags": "00011000001101010111011001100101111101110100111110001101111001001010101012121222221222212211211211212121112211121121212211221222211121121121112211111111111111111111", "positions_angstrom": [[0.76, 0.581, 5.829], [4.452, 4.374, 7.995], [8.65, 3.185, 6.718], [0.958, 9.628, 15.174], [9.637, 4.39, 10.512], [4.683, 7.5, 6.529], [5.706, 1.906, 5.922], [0.191, 9.733, 6.536], [2.17, 0.05, 5.177], [8.631, 1.666, 6.129], [6.313, 6.868, 10.454], [4.879, 6.505, 9.864], [9.533, 9.768, 7.679], [5.826, 3.345, 11.857], [4.379, 6.017, 5.916], [0.408, 3.451, 11.039], [1.183, 1.844, 6.755], [10.17, 0.88, 11.231], [8.242, 3.868, 11.04], [10.491, 4.045, 15.298], [5.341, 3.475, 5.657], [5.603, 10.265, 9.448], [7.659, 3.247, 14.711], [3.704, 10.429, 7.432], [3.813, 7.754, 7.885], [2.243, 1.393, 11.166], [10.074, 5.868, 11.081], [9.352, 4.511, 7.322], [2.787, 3.875, 6.018], [2.091, 2.594, 14.022], [4.206, 8.718, 5.538], [7.047, 4.3, 12.049], [10.012, 9.857, 9.21], [6.274, 8.368, 11.067], [10.331, 5.049, 14.075], [4.858, 0.13, 12.022], [7.197, 1.58, 5.379], [4.309, 8.118, 12.81], [3.576, 3.466, 9.09], [6.71, 5.92, 11.71], [8.646, 0.603, 7.372], [3.484, 4.066, 10.556], [1.56, 3.396, 6.966], [2.054, 3.38, 8.511], [3.604, 7.418, 9.469], [1.37, 3.11, 15.373], [10.189, 7.134, 12.208], [0.83, 1.899, 11.624], [3.728, 8.881, 10.272], [7.62, 7.162, 7.677], [9.89, 1.242, 5.136], [4.726, 0.668, 8.462], [5.151, 9.544, 10.876], [0.77, 2.003, 13.241], [8.622, 8.436, 7.674], [9.69, 9.89, 10.798], [7.356, 6.78, 9.229], [4.082, 1.904, 9.368], [6.338, 3.571, 15.579], [9.582, 4.357, 8.918], [0.354, 4.46, 6.687], [0.044, 8.585, 11.374], [4.675, 0.869, 5.202], [4.265, 4.461, 6.371], [8.289, 9.896, 11.577], [3.661, 10.243, 5.807], [2.315, 6.806, 10.18], [8.454, 5.859, 7.093], [1.219, 6.856, 12.715], [5.608, 1.663, 7.539], [10.536, 0.965, 19.979], [6.298, 7.531, 6.79], [10.48, 4.582, 20.064], [6.838, 0.932, 23.678], [7.613, 4.408, 13.539], [5.4, 0.93, 22.152], [4.004, 9.71, 19.566], [10.656, 4.426, 22.148], [6.512, 9.679, 21.865], [9.283, 4.425, 23.616], [3.987, 6.186, 21.672], [10.65, 0.93, 22.149], [0.526, 2.639, 18.0], [5.398, 7.932, 22.158], [3.985, 9.684, 21.669], [7.986, 9.679, 23.25], [9.245, 2.67, 21.664], [0.967, 7.828, 18.123], [7.988, 6.178, 23.25], [7.989, 2.675, 23.248], [7.438, 6.533, 15.385], [9.663, 6.829, 17.72], [4.027, 7.936, 23.63], [2.081, 4.211, 17.436], [5.449, 6.106, 18.112], [9.238, 6.18, 21.665], [3.828, 2.518, 19.498], [8.427, 0.05, 13.497], [1.586, 7.931, 23.677], [2.952, 2.226, 17.596], [2.736, 6.18, 23.254], [9.756, 2.83, 19.506], [6.521, 2.679, 21.856], [8.117, 4.176, 19.208], [4.681, 7.879, 20.055], [6.728, 2.788, 19.562], [1.272, 2.678, 21.857], [6.844, 4.426, 23.678], [1.34, 0.685, 18.246], [7.908, 9.715, 17.471], [2.421, 6.358, 18.145], [2.737, 2.678, 23.251], [2.85, 4.242, 19.312], [2.721, 0.888, 19.743], [1.265, 6.18, 21.864], [10.698, 7.577, 19.968], [1.263, 9.681, 21.863], [8.781, 9.839, 19.268], [2.733, 9.681, 23.254], [9.279, 7.93, 23.62], [5.229, 7.93, 15.398], [4.074, 6.018, 19.451], [4.028, 0.931, 23.626], [3.994, 2.677, 21.668], [6.262, 9.366, 16.541], [6.513, 6.181, 21.866], [1.592, 4.428, 23.677], [10.65, 7.931, 22.15], [5.405, 4.428, 22.153], [8.062, 8.009, 19.698], [5.107, -0.736, 17.988], [8.121, 1.401, 19.304], [9.235, 9.681, 21.663], [5.39, 0.42, 15.606], [5.32, 1.089, 20.103], [6.839, 7.929, 23.68], [10.425, 9.67, 18.195], [5.28, 4.262, 20.112], [1.586, 0.934, 23.678], [2.392, 9.227, 18.502], [9.057, 6.321, 19.563], [3.701, 4.42, 16.246], [4.032, 4.429, 23.622], [9.279, 0.925, 23.623], [3.425, 1.662, 14.122], [8.97, 7.371, 13.193], [7.046, 9.445, 14.231], [2.128, 9.475, 13.974], [10.07, 10.021, 14.361], [0.383, 5.017, 16.542], [9.058, 3.304, 15.557], [7.725, 1.816, 13.926], [5.457, 2.658, 18.102], [4.074, 2.26, 11.903], [5.494, 5.711, 16.19], [1.898, 5.107, 11.595], [2.664, 3.752, 13.015], [9.585, 6.667, 15.558], [6.672, 7.476, 13.689], [0.7, 8.166, 15.892], [4.301, 9.822, 14.167], [4.612, 2.349, 16.202], [1.468, 0.239, 16.21], [2.403, 8.477, 12.1]]}, "run_times": ["melt and quench of 2 cells with the learned potential PET-MAD, 64 runs (164 atoms): 2,050 to 5,884 s each on 4 vCPUs (AMD EPYC, Intel Xeon).", "r²SCAN relaxation in VASP, 128 runs (164 atoms): 921 to 14,231 s each on 16 vCPUs (AMD EPYC, Intel Xeon).", "HSE06 single point in VASP, 4 runs (164 atoms): 1,206 to 1,840 s each on 16 vCPUs (AMD EPYC)."]}